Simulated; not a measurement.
{"formula": "CdBiSb", "space_group": "C2/m", "property": "Mössbauer parameters", "of": {"nucleus": "121Sb"}, "method": {"name": "r²SCAN+rVV10", "program": "dft", "known_error": "In our tests its isomer shifts missed 16 measured ones by 0.5 mm/s on average, and its quadrupole couplings missed 83 measured ones of various elements, three of them Sb's, by 10% in the median."}, "notes": ["The parameters are for atoms at rest. Velocities are for the γ ray of 37.13 keV. The coupling is eQVzz, for the ground level's tabulated quadrupole moment Q of −543 mb (Stone, IAEA, INDC(NDS)-0833, 2021).", "The isomer shift is against InSb, from the density at the nucleus by a straight line that is fitted to the measured shifts of 16 sites. In our tests that line put InSb itself at +0.47 mm/s, and not at zero. How well it ranks similar crystals hasn't been tested.", "Spin–orbit coupling is left out, which can move the gradients at and beside Bi and Sb. In our tests it moved some heavy elements' by next to nothing, and Bi's in Bi₂Se₃ by over half.", "Where the asymmetry is near 1, the signs and Vzz's axis say little."], "caution": "Some of these results are doubtful; see the notes after them.", "values": {"sites": {"Sb": {"isomer_shift_mm_per_s": -1.97, "quadrupole_coupling_mm_per_s": -1.42, "Vzz_1e21_V_per_m2": 3.24, "asymmetry": 0.95, "Vzz_axis": "at 83° to its shortest bond (to Cd)"}}}, "structure": {"cell": {"a": 13.066, "b": 4.247, "c": 6.327, "beta": 101.5}, "sites": [["Cd", "4i", 0.0082, 0, 0.2561], ["Bi", "4i", 0.3386, 0, 0.2971], ["Sb", "4i", 0.3403, 0, 0.7988]], "relaxed_in": "r²SCAN+rVV10", "starting_structure": "a calculated one from the Alexandria database"}, "ground_state": {"method": "r²SCAN+rVV10", "program": "dft", "energy_above_hull_meV_per_atom": 124, "magnetic_order": "none"}, "notes_on_the_results": {"notes": ["At Sb, a coarser mesh of k-points changes the quadrupole coupling by 0.08 mm/s.", "By Löwdin's projections, Sb's valence shell holds 1.83 s and 3.60 p electrons, of which the p orbital along the axis of Vzz holds 1.14 electrons, and the two across it 1.23 each on average. These counts move charge from anions to cations, so they compare only between sites with like neighbours, and to about 0.03 electron. In our tests an imbalance of under 0.2 electron followed the gradient poorly. In a few test crystals an s electron was worth about −19 mm/s of shift, and a p electron +1."]}, "run_times": {"this_property": ["r²SCAN+rVV10 single point with electric field gradients, 2 runs (6 atoms): 23 s (1,152 k-points) and 29 s (2,304 k-points) on 16 vCPUs (Intel Xeon).", "r²SCAN+rVV10 single point (6 atoms, 576 k-points): 21 s on 16 vCPUs (Intel Xeon).", "Together these used 19 vCPU-minutes."]}}